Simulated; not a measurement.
{"material": "amorphous SiO₂/largely crystalline HfO₂ with an oxide layer of 50% Dy and 50% Nb", "family": "dipole layers between amorphous silica and largely crystalline hafnia", "design": {"dopant": "Dy", "codopant": "Nb", "share": 50}, "added_cations_1e14_per_cm2": {"Dy": 3.63, "Nb": 3.63}, "method": "Learned potentials made this structure. NEP89 quenched the two films, and PET-MAD relaxed them, and then, with every mass set to 25 u, melted the middle of the stack at 5000 K, held it at 3200 K for 4.5 ps, cooled it to 1400 K in 9 ps and then to 100 K, and relaxed it. r²SCAN in our DFT code at 500 eV (PAW, Γ point, dipole correction) then relaxed it for up to 12 steps, towards 0.12 eV/Å. Atoms tagged 0 stayed where the potentials put them, and those tagged 2 moved as one body. The undoped stacks' and crystalline oxides' values were calculated beforehand in our DFT code, with the same PAW files. A threshold shift is the vacuum step of a blank, which is the same stack with a layer of HfO₂, less this stack's. The learned potential is poor for open 4f shells, so it melted Y in place of Dy, and only the DFT relaxation tells the two apart. There Dy is trivalent, with its 4f electrons held in the core, so their levels are left out of the gap.", "check_against_measurements": "This method missed its check: for six elements, differences between mean shifts were 0.32 V off, where 0.25 was allowed and predicting no change gives 0.44. That supports a large change's direction, and not its size. The other quantities are unchecked. Measured with Dy alone, in other stacks: about −0.25 V from a 1 nm cap, of which an unknown share reached the interface (Van Elshocht et al., Journal of Vacuum Science and Technology B 27, 209, 2009). No measured shift was compared for Nb.", "limits": "There is no silicon channel, gate metal or fixed charge, and the layer was put at the interface by hand. The potentials have no explicit long-range electrostatics. PET-MAD's energies favour large dipoles more than r²SCAN's do, so it probably exaggerates differences between layers. The slab's free faces can set its gap. The melt's height is fixed by an assumed volume for each oxide, which the added thickness mostly repeats.", "note": "This is one small glass. Its step scatters from glass to glass by 0.6 to 1.2 V, depending on the layer, so only the mean of many is a prediction. A state's shares are as our DFT code divides it among the atoms, and another division would give other shares.", "caution": "Some of these results are doubtful; see the notes after them.", "zero_of_the_shifts": "The blank only adds HfO₂ to HfO₂, which should shift nothing, yet its vacuum step lies 0.26 ± 0.05 V from that of the stack with no layer, for an unknown cause. So the zero of these shifts is unsure by about that much, and those from the blank were mostly more negative than the measured ones.", "threshold_shift_of_all_cells_V": {"mean": -0.308, "standard_error": 0.074, "cells": 126, "mean_from_the_stack_with_no_layer": -0.041}, "r2SCAN": {"vacuum_step_hafnia_less_silica_eV": -0.916, "slab_gap_eV": 3.176, "highest_filled_state_shares": {"O": 0.96, "Si": 0.0, "Hf": 0.04, "Nb": 0.0, "Dy": 0.0}, "lowest_empty_state_shares": {"O": 0.36, "Si": 0.01, "Hf": 0.07, "Nb": 0.55, "Dy": 0.01}, "threshold_shift_V": -0.86, "largest_force_left_eV_per_angstrom": 0.065, "dopants": {"Dy": {"effective_coordination_number": 5.9, "oxygen_bond_angstrom": 2.281, "share_of_its_oxygens_on_Si": 0.35, "share_of_its_oxygens_on_Hf": 0.7}, "Nb": {"effective_coordination_number": 6.09, "oxygen_bond_angstrom": 1.999, "share_of_its_oxygens_on_Si": 0.29, "share_of_its_oxygens_on_Hf": 0.67}}, "Si_O_Si_bridges": 42, "oxygens_on_one_Si": 13, "O_O_bonds": 0}, "structure_from_the_learned_potentials": {"cell_angstrom": [10.5, 10.5, 30.0], "elements": "O O Si O Si Si Si O O O O Si O O O O O O O Si O Si O Si O Si Si O O Si O Si O O O O O Si O O Si O Si Si O O Si O O O O Si Si O O O Si O Si O O O O O O O O Si O Si Si O O O O O Hf O O Hf Hf Hf O O Hf O O O O O Hf O O Hf Hf Hf Hf O O O O O Hf O Hf O O O Hf O O O O O O O Hf Hf Hf Hf Hf O Hf Hf O O O O O O Hf O O Hf O O O Hf O O Hf O O O Nb O O O O Dy O O Dy Nb O O O O O Dy Dy O Nb O O O O Nb", "tags": "101011100100100101101010100100100100001110111010000001001110011101100010112121111111211222211212121111211221211222221111112121111111211112211111111111111111111111111111", "positions_angstrom": [[3.485, 1.284, 10.147], [4.858, 1.587, 7.739], [5.058, 6.988, 9.566], [4.294, 5.002, 6.817], [8.66, 1.209, 11.148], [3.423, 0.602, 11.636], [4.649, 8.202, 11.503], [9.667, 4.363, 6.222], [8.791, 8.791, 8.365], [2.058, 0.859, 12.503], [9.619, 6.216, 7.885], [8.195, 3.984, 6.843], [4.326, 1.054, 15.985], [8.882, 0.385, 5.27], [7.023, 5.058, 6.486], [8.812, 2.765, 10.785], [2.601, 3.229, 6.006], [3.635, 9.462, 11.529], [7.135, 0.859, 11.599], [2.325, 1.642, 6.107], [7.604, 2.805, 17.184], [7.65, 1.052, 6.116], [4.207, 6.687, 10.959], [9.894, 7.629, 8.622], [7.212, 7.746, 14.464], [5.708, 5.776, 7.074], [1.197, 8.036, 6.346], [9.169, 7.383, 12.435], [0.794, 8.129, 7.943], [0.125, 5.529, 6.791], [5.195, 8.018, 13.025], [8.999, 10.402, 8.371], [2.305, 1.253, 7.71], [6.528, 4.012, 10.674], [0.942, 1.291, 5.364], [7.701, 0.554, 7.668], [5.988, 5.991, 8.662], [3.509, 1.893, 8.616], [6.591, 0.563, 14.244], [5.787, 8.297, 10.296], [6.1, 4.257, 12.241], [0.524, 9.231, 5.493], [6.147, 6.81, 13.686], [6.295, 1.373, 12.893], [2.667, 5.72, 14.069], [8.339, 3.732, 8.439], [3.907, 4.626, 14.264], [3.242, 3.494, 8.626], [4.696, 9.592, 7.182], [5.389, 7.23, 6.413], [7.774, 2.646, 6.064], [4.857, 0.524, 6.481], [4.173, 8.086, 7.09], [8.76, 5.354, 10.597], [3.883, 7.493, 8.584], [3.593, 0.827, 5.498], [8.083, 4.002, 10.052], [0.581, 4.372, 15.886], [9.801, 6.352, 11.361], [1.544, 5.079, 7.451], [6.196, 0.616, 5.583], [9.637, 0.827, 12.36], [1.954, 2.614, 17.87], [10.283, 7.336, 10.16], [0.556, 6.672, 5.725], [9.142, 0.346, 9.891], [0.435, 5.44, 12.145], [10.387, 0.167, 5.85], [2.803, 8.039, 6.23], [2.924, 4.26, 7.221], [6.743, 2.667, 18.653], [10.269, 0.291, 7.461], [5.186, 2.746, 21.429], [8.654, 1.154, 21.893], [6.194, 4.503, 22.906], [10.111, 2.672, 19.361], [1.919, 6.249, 23.883], [2.767, 9.789, 22.004], [1.36, 9.673, 17.858], [5.619, 9.671, 19.12], [8.835, 7.957, 19.84], [9.417, 7.991, 14.283], [3.312, 8.373, 15.658], [8.539, 7.96, 21.919], [9.604, 1.001, 23.66], [8.634, 9.211, 15.916], [6.113, 6.476, 17.485], [6.192, 1.002, 22.913], [8.39, 2.75, 24.007], [3.248, 8.001, 23.844], [7.082, 6.255, 22.288], [8.254, 6.101, 15.97], [7.274, 8.59, 18.531], [1.919, 9.746, 23.886], [4.075, 8.0, 21.85], [7.082, 2.752, 22.288], [1.808, 2.652, 19.926], [8.388, 6.245, 24.003], [5.12, 6.104, 21.457], [7.686, 9.926, 20.373], [5.79, 3.99, 18.478], [3.477, 4.617, 20.058], [9.606, 4.501, 23.648], [0.228, 2.99, 13.535], [9.395, 4.626, 19.988], [3.244, 0.999, 23.834], [0.167, 2.743, 22.944], [7.543, 6.097, 20.214], [7.082, 9.753, 22.291], [8.618, 4.418, 21.9], [2.701, 6.225, 22.0], [8.387, 9.747, 24.013], [0.166, 6.248, 22.947], [0.166, 9.747, 22.956], [6.191, 8.003, 22.914], [0.879, 4.496, 24.72], [4.155, 4.41, 22.053], [4.14, 1.059, 21.985], [2.617, 8.066, 17.378], [5.205, 5.928, 19.312], [0.043, 10.055, 16.342], [9.516, 1.274, 15.367], [9.604, 8.001, 23.656], [1.912, 6.09, 19.89], [3.246, 4.503, 23.832], [9.484, 4.77, 17.935], [0.91, 4.397, 20.488], [5.168, 9.909, 21.226], [5.254, 5.878, 14.675], [3.266, 1.08, 20.064], [2.962, 2.363, 16.078], [9.38, 0.572, 17.839], [0.878, 1.001, 24.73], [9.389, 0.732, 19.952], [3.549, 6.53, 18.416], [6.088, 9.309, 16.575], [7.624, 2.835, 20.018], [1.918, 2.748, 23.881], [0.878, 7.995, 24.728], [10.276, 9.376, 19.944], [1.985, 9.924, 19.858], [10.259, 6.494, 20.093], [0.837, 0.985, 20.564], [2.685, 2.764, 21.985], [10.252, 6.103, 16.664], [2.415, 8.008, 20.316], [0.063, 9.674, 14.154], [4.698, 1.08, 12.569], [6.758, 5.714, 12.641], [10.096, 2.756, 17.126], [9.102, 7.373, 17.834], [4.562, 4.278, 12.763], [4.715, 9.752, 14.93], [0.458, 1.115, 13.673], [6.672, 2.965, 13.102], [0.333, 7.977, 16.043], [6.211, 1.132, 18.502], [4.424, 3.906, 15.713], [3.743, 9.432, 18.477], [7.471, 0.649, 16.29], [6.427, 4.667, 16.363], [1.479, 1.018, 15.482], [7.422, 7.774, 16.808], [10.34, 6.18, 14.544], [2.627, 3.385, 14.269], [5.264, 7.863, 19.959], [1.208, 6.441, 17.881], [1.007, 4.746, 13.888]]}, "structure_after_r2SCAN": {"cell_angstrom": [10.5, 10.5, 30.0], "elements": "O O Si O Si Si Si O O O O Si O O O O O O O Si O Si O Si O Si Si O O Si O Si O O O O O Si O O Si O Si Si O O Si O O O O Si Si O O O Si O Si O O O O O O O O Si O Si Si O O O O O Hf O O Hf Hf Hf O O Hf O O O O O Hf O O Hf Hf Hf Hf O O O O O Hf O Hf O O O Hf O O O O O O O Hf Hf Hf Hf Hf O Hf Hf O O O O O O Hf O O Hf O O O Hf O O Hf O O O Nb O O O O Dy O O Dy Nb O O O O O Dy Dy O Nb O O O O Nb", "tags": "101011100100100101101010100100100100001110111010000001001110011101100010112121111111211222211212121111211221211222221111112121111111211112211111111111111111111111111111", "positions_angstrom": [[3.564, 1.307, 10.141], [4.858, 1.587, 7.739], [5.086, 7.021, 9.546], [4.294, 5.002, 6.817], [8.794, 1.237, 11.119], [3.587, 0.676, 11.651], [4.822, 8.268, 11.476], [9.667, 4.363, 6.222], [8.791, 8.791, 8.365], [2.233, 0.904, 12.505], [9.619, 6.216, 7.885], [8.195, 3.984, 6.843], [4.513, 0.995, 15.84], [8.882, 0.385, 5.27], [7.023, 5.058, 6.486], [9.026, 2.777, 10.742], [2.601, 3.229, 6.006], [3.854, 9.546, 11.57], [7.254, 0.969, 11.544], [2.325, 1.642, 6.107], [7.997, 2.788, 16.996], [7.65, 1.052, 6.116], [4.298, 6.77, 10.979], [9.894, 7.629, 8.622], [7.428, 7.816, 14.428], [5.708, 5.776, 7.074], [1.197, 8.036, 6.346], [9.333, 7.33, 12.414], [0.794, 8.129, 7.943], [0.125, 5.529, 6.791], [5.484, 8.079, 12.942], [8.999, 10.402, 8.371], [2.305, 1.253, 7.71], [6.711, 4.013, 10.644], [0.942, 1.291, 5.364], [7.701, 0.554, 7.668], [5.988, 5.991, 8.662], [3.509, 1.893, 8.616], [6.826, 0.633, 14.183], [5.874, 8.332, 10.196], [6.33, 4.322, 12.193], [0.524, 9.231, 5.493], [6.408, 6.864, 13.61], [6.463, 1.473, 12.869], [2.965, 5.773, 13.985], [8.339, 3.732, 8.439], [4.192, 4.664, 14.158], [3.242, 3.494, 8.626], [4.696, 9.592, 7.182], [5.389, 7.23, 6.413], [7.774, 2.646, 6.064], [4.857, 0.524, 6.481], [4.173, 8.086, 7.09], [8.954, 5.336, 10.567], [3.883, 7.493, 8.584], [3.593, 0.827, 5.498], [8.249, 4.0, 10.042], [0.902, 4.354, 15.693], [9.986, 6.345, 11.316], [1.544, 5.079, 7.451], [6.196, 0.616, 5.583], [9.754, 0.817, 12.324], [2.329, 2.686, 17.715], [10.361, 7.384, 10.135], [0.556, 6.672, 5.725], [9.21, 0.335, 9.876], [0.707, 5.482, 11.994], [10.387, 0.167, 5.85], [2.803, 8.039, 6.23], [2.924, 4.26, 7.221], [7.138, 2.654, 18.458], [10.269, 0.291, 7.461], [5.625, 2.708, 21.219], [9.096, 1.146, 21.682], [6.635, 4.468, 22.694], [10.511, 2.644, 19.179], [2.36, 6.214, 23.671], [3.212, 9.748, 21.797], [1.753, 9.665, 17.664], [5.973, 9.626, 18.87], [9.258, 7.933, 19.651], [9.732, 8.001, 14.201], [3.661, 8.297, 15.488], [8.974, 7.925, 21.717], [10.045, 0.965, 23.448], [8.976, 9.208, 15.805], [6.496, 6.425, 17.278], [6.633, 0.967, 22.701], [8.831, 2.715, 23.795], [3.69, 7.966, 23.632], [7.523, 6.22, 22.076], [8.641, 6.145, 15.725], [7.676, 8.562, 18.38], [2.36, 9.711, 23.674], [4.525, 7.967, 21.652], [7.523, 2.716, 22.076], [2.224, 2.626, 19.76], [8.829, 6.21, 23.791], [5.567, 6.068, 21.244], [8.153, 9.903, 20.188], [6.186, 3.97, 18.252], [3.904, 4.581, 19.865], [10.047, 4.466, 23.436], [0.497, 3.044, 13.371], [9.809, 4.599, 19.788], [3.686, 0.963, 23.622], [0.608, 2.707, 22.732], [7.994, 6.068, 20.02], [7.523, 9.717, 22.079], [9.05, 4.378, 21.694], [3.152, 6.189, 21.797], [8.828, 9.711, 23.802], [0.608, 6.213, 22.735], [0.607, 9.711, 22.744], [6.632, 7.967, 22.703], [1.32, 4.46, 24.508], [4.602, 4.376, 21.854], [4.585, 1.021, 21.774], [2.937, 8.004, 17.186], [5.565, 5.887, 19.099], [0.409, 10.035, 16.215], [9.741, 1.298, 15.148], [10.045, 7.966, 23.444], [2.31, 6.056, 19.715], [3.688, 4.467, 23.62], [9.831, 4.729, 17.729], [1.318, 4.363, 20.323], [5.605, 9.867, 21.017], [5.528, 5.903, 14.576], [3.696, 1.051, 19.856], [3.26, 2.391, 15.924], [9.761, 0.564, 17.651], [1.32, 0.966, 24.518], [9.824, 0.706, 19.766], [3.92, 6.495, 18.213], [6.4, 9.337, 16.538], [8.018, 2.831, 19.816], [2.359, 2.712, 23.669], [1.319, 7.96, 24.516], [10.707, 9.343, 19.722], [2.407, 9.883, 19.666], [10.684, 6.462, 19.891], [1.262, 0.952, 20.38], [3.129, 2.731, 21.78], [10.627, 6.067, 16.492], [2.786, 7.967, 20.12], [0.386, 9.661, 14.054], [4.869, 1.215, 12.542], [7.006, 5.777, 12.55], [10.495, 2.719, 16.947], [9.464, 7.312, 17.658], [4.786, 4.361, 12.63], [5.063, 9.714, 14.849], [0.579, 1.178, 13.606], [6.884, 3.059, 13.114], [0.706, 7.969, 15.938], [6.62, 1.114, 18.308], [4.77, 3.885, 15.552], [4.094, 9.363, 18.289], [7.822, 0.634, 16.185], [6.812, 4.616, 16.145], [1.642, 1.16, 15.453], [7.778, 7.748, 16.672], [10.732, 6.224, 14.401], [2.92, 3.432, 14.122], [5.657, 7.824, 19.732], [1.592, 6.356, 17.689], [1.333, 4.779, 13.715]]}, "notes_on_the_results": {"known_limit": "Where our DFT code holds a lanthanide's 4f shell in the core, it uses pslibrary's PAW files with an added f projector. That projector was set by agreement with VASP, so a repeat in VASP isn't wholly independent. "}, "run_times": ["melt and quench of 2 cells with the learned potential PET-MAD, 64 runs (168 atoms): 1,987 to 5,715 s each on 4 vCPUs (AMD EPYC, Intel Xeon).", "r²SCAN relaxation in our DFT code, 127 runs (168 atoms): 121 to 622 s each on 16 vCPUs (AMD EPYC, Intel Xeon).", "HSE06 single point in our DFT code, 4 runs (168 atoms): 424 to 1,151 s each on 16 vCPUs (AMD EPYC, Intel Xeon)."]}